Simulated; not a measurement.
{"property": "core-level binding energies and their shifts (XPS)", "surface": "Si₀.₅Ge₀.₅(100)-(2×1), with one H on each dimer atom", "species": "InMe3 (trimethylindium), after a reaction on the surface. It is split into CH3In (bonded to the surface's Ge) and 2 × CH3 (bonded to the surface's Si). Within the adsorbate 2 In–C bonds opened. Within the slab 2 Ge–Si bonds opened.", "structure_from": "r²SCAN+rVV10 in our DFT code relaxed it, after a search with a learned potential. That search was for the whole adsorbate and met this product on the way, so other products may lie lower, and the barrier to it wasn't calculated. In that functional it lies at -0.97 eV from the clean slab and the free adsorbate.", "series": ["Core levels of the products of the adsorption of the compounds MMe3 on Si₀.₅Ge₀.₅(100)-(2×1), with one H on each dimer atom, changing the central atom M", "Core levels of the products of the adsorption of InMe3 on H-ended (100) faces, changing the semiconductor", "Core levels of the products of the adsorption of InMe3 on Si₀.₅Ge₀.₅(100), changing how the surface is ended"], "slab": "The slab was cut from the bulk crystal, with 7 atomic layers and an H-capped back. The lowest 2 layers and their H are held. Here its cell has 28 Si, 28 Ge, 33 H, In and 3 C in all, on 1.22 nm², which makes 0.82 of the added species per nm². The alloy is one random arrangement, with each layer half Ge and every dimer Si–Ge, whereas Ge gathers at a real face.", "definition": "A binding energy is the energy that takes one electron out of that atom's core shell, with the other electrons relaxed and the nuclei held, as in the main line of an X-ray photoelectron spectrum (XPS). It counts from the clean face's vacuum level, with the substrate's own lines held where they are on the clean face, as spectra are aligned in practice. A measured spectrum counts from the sample's Fermi level, and so lies several eV lower, so it's the distances between the lines here, the substrate's included, that compare with one. A shift is this line less the other, so that a positive one is a higher binding energy. Its initial-state part is the change in the depth of the shell's Kohn–Sham level without a hole, and its final-state part is the rest, which is negative where the hole is better screened. Satellites, multiplets and vibrations are left out.", "method": "Plane-wave PAW DFT in VASP 6.6.1, in r²SCAN, HSE06 and PBEsol, all on that one structure, with a cutoff of 450 eV, real-space projectors, Gaussian smearing of 0.05 eV, a shifted 2×2 mesh, and the Coulomb kernel cut off across the vacuum. The PAW files are Si_GW, Ge_d, H, In_d and C. Each energy is the difference of two self-consistent total energies, with and without the hole (ΔSCF). The hole is spherical and has no spin, and the rest of the core is frozen. The runs have no spin. The electron leaves the slab. Our own classical correction turns the thin slab, with a hole in every cell, into a thick solid with one hole. It treats the hole as a charge in a layered dielectric (after Komsa and Pasquarello, Phys. Rev. Lett. 110, 095505, 2013), whose permittivity is the slab's own answer to a field in r²SCAN. With a hole the bands' fillings are held, with few or no empty bands, so VASP's warnings of too few bands and of their order are expected. The energy is minimised until a step gains under 3 meV, or for at most 16 steps (twice, if those still gain over 30), in PBEsol from the ground state's orbitals, and then in each other functional from the last one's. That aims at the state which grows out of the ground state, though where the hole pulls an empty level down, electrons can drift into it. Ge's 3d shell is in the valence, so a hole in its 3p shell stands in for one in 3d. HSE06 took one point of that mesh, plus r²SCAN's change from there to the whole mesh. Charges are Bader's, from critic2, and count the hole's own. They're only a rough guide to a shift, since a hole makes its atom's basin swell, and the border between two atoms of one element moves easily. So a species' gain of Bader electrons overstates what the hole draws from the slab, most of all where its atom is bonded to the surface. A bond here is a distance within about 0.4 Å of the sum of two covalent radii.", "scale": "The calculation gives only differences, so each functional is made to match one measured line of each element, which no shift depends on: In 3d5/2 at 443.9 eV from the Fermi level in indium (as given by the X-Ray Data Booklet), with HSE06 made to match r²SCAN on InMe3 gas instead; C 1s at 290.84 eV in CH4 gas (as given by Wang and Chong, 2025); Si 2p3/2 at 107.1 eV in SiH4 gas (our estimate from the 107.3 eV that Ozaki et al., 2016 give for Si 2p, which we take for the doublet's centre); Ge 3d5/2 at 36.85 eV in GeH4 gas (our estimate from the unresolved doublet's 36.9 eV in Perry and Jolly, 1973, on a later calibration). ", "known_errors": "Our lab check was on bare and ended faces of Si, Ge, diamond and SiC, small organic molecules on Si and Ge, and bare III–V faces. r²SCAN missed 31 measured shifts between two lines of one element in one sample by 0.12 eV on average, or 25% of their mean size (HSE06 by 0.12 eV and PBEsol by 0.14 eV), and by 0.6 at most, and had the right sign in 24 of the 25 of 0.2 eV or more. It missed 6 distances between lines of unlike elements by 0.17 eV on average, or 0.06% (HSE06 by 0.16 eV and PBEsol by 0.24 eV), and by 0.3 at most. In a change of those from one species or surface to another it missed by 0.23 eV, or 25% of the changes' mean size. That met our own marks. It had no case like this one, with such a species on this sort of substrate, so these values' errors may be larger. The scale of In is set in a metallic crystal, and carries over to other materials less well. On such scales r²SCAN's binding energies of gases were off from measurements by -0.1 to +0.1 eV for Sn, -1.2 to -0.3 eV for Ti, -1.1 to -0.3 eV for Cr, +0.3 to +0.4 eV for Fe and +0.2 to +0.9 eV for Co (at most 0.3%), and no other element was tested. A distance between such a line and another element's has that error too, and shifts between like compounds should be surer. On the molecules by which we chose the PAW files, r²SCAN's shifts differed on average from those of all-electron PySCF, whose whole core relaxes, by 0.04 eV for In (2%; 3 molecules; 0.08 eV in the final-state part alone), 0.05 eV for C (1%; 10 molecules; 0.03 eV in the final-state part alone), 0.18 eV for Si (7%; 6 molecules; 0.11 eV in the final-state part alone) and 0.04 eV for Ge (1%; 5 molecules; 0.10 eV in the final-state part alone). In tests on a few insulators and semiconductors, a line moved by 0.03 eV on average and 0.16 at most with the holes twice as far apart, at the same coverage (21 holes, in PBEsol); by 0.03 eV on average and 0.10 at most with a thicker slab (9 holes, in PBEsol); by 0.01 eV on average and 0.08 at most with a finer k-mesh (15 holes, in PBEsol); by 0.03 eV on average and 0.13 at most with a cutoff of 600 eV and exact projectors (9 holes, in r²SCAN). Between our thin slabs of one compound, the distance of the substrate's own lines from each other varies by up to about 0.4 eV (0.7 in SrTiO₃). No shift of a surface species from a free molecule was checked against measurements, and such a one also has the error of the face's vacuum level. The lines are for this coverage, and include the field of the species in the other cells. In three PBEsol tests outside metals, a quarter of the coverage moved a line by 0.14 to 0.37 eV, or 14 to 27% of the species' change to the vacuum level. A line also depends on its structure: bonds 0.02 Å shorter moved one molecule's Hf 4f by 0.22 eV.", "substrate": {"about": "Its own lines are of a hole on one atom near the clean slab's middle, which is only 4 Å under its outermost atoms, moved by their initial-state shifts to the mean of that element's atoms there.", "binding_energy_eV": {"Si 2p3/2": {"r²SCAN": 103.95, "HSE06": 104.0, "PBEsol": 104.08}, "Ge 3d5/2": {"r²SCAN": 33.63, "HSE06": 33.68, "PBEsol": 33.69}}, "standard_deviation_of_those_atoms'_levels_in_r²SCAN_eV": {"Si": 0.18, "Ge": 0.12}, "electronic_permittivity_in_the_slab's_middle_in_r²SCAN": 12.3, "change_of_the_vacuum_level_from_the_clean_face's_in_r²SCAN_eV": -0.46}, "lines": [{"line": "In 3d5/2", "atom": "In1", "which_is": "In in CH3In, bonded to C, and to 2 Ge of the surface", "atoms_like_it_with_itself": 1, "bond_lengths_ang": {"C": [2.18], "surface Ge": [2.73, 2.73]}, "height_over_the_clean_face's_outermost_heavy_atom_ang": 1.5, "binding_energy_eV": {"r²SCAN": 449.35, "HSE06": 449.32, "PBEsol": 449.2}, "shifts": [{"from": "free InMe3's In bonded to 3 C", "eV": {"r²SCAN": -1.15, "HSE06": -1.17, "PBEsol": -1.3}, "initial-state_part_in_r²SCAN_eV": 1.34, "final-state_part_in_r²SCAN_eV": -2.49}], "in_r²SCAN": {"bader_charge_without_and_with_the_hole_e": [0.85, 0.93], "species'_gain_of_bader_electrons_with_the_hole": 0.75, "correction_for_the_hole's_images_already_included_eV": 2.51}}, {"line": "C 1s", "atom": "C2", "which_is": "C in CH3, bonded to 3 H, and to Si of the surface", "atoms_like_it_with_itself": 2, "bond_lengths_ang": {"H": [1.09, 1.09, 1.09], "surface Si": [1.9]}, "height_over_the_clean_face's_outermost_heavy_atom_ang": 1.8, "binding_energy_eV": {"r²SCAN": 289.05, "HSE06": 289.04, "PBEsol": 289.01}, "shifts": [{"from": "free InMe3's C bonded to 3 H and In", "eV": {"r²SCAN": -0.3, "HSE06": -0.35, "PBEsol": -0.46}, "initial-state_part_in_r²SCAN_eV": 1.29, "final-state_part_in_r²SCAN_eV": -1.59}], "in_r²SCAN": {"bader_charge_without_and_with_the_hole_e": [-0.68, -1.4], "species'_gain_of_bader_electrons_with_the_hole": 0.33, "correction_for_the_hole's_images_already_included_eV": 2.62}}, {"line": "C 1s", "atom": "C3", "which_is": "C in CH3In, bonded to 3 H and In", "atoms_like_it_with_itself": 1, "bond_lengths_ang": {"H": [1.09, 1.09, 1.09], "In": [2.18]}, "height_over_the_clean_face's_outermost_heavy_atom_ang": 3.7, "binding_energy_eV": {"r²SCAN": 288.32, "HSE06": 288.33, "PBEsol": 288.38}, "shifts": [{"from": "free InMe3's C bonded to 3 H and In", "eV": {"r²SCAN": -1.03, "HSE06": -1.06, "PBEsol": -1.1}, "initial-state_part_in_r²SCAN_eV": 0.85, "final-state_part_in_r²SCAN_eV": -1.88}], "in_r²SCAN": {"bader_charge_without_and_with_the_hole_e": [-0.36, -1.19], "species'_gain_of_bader_electrons_with_the_hole": 0.52, "correction_for_the_hole's_images_already_included_eV": 2.93}}, {"line": "Si 2p3/2", "atom": "Si4", "which_is": "surface Si bonded to H, Ge and Si, and to C of the species", "atoms_like_it_with_itself": 1, "bond_lengths_ang": {"H": [1.49], "Ge": [2.36], "Si": [2.36], "species C": [1.9]}, "height_over_the_clean_face's_outermost_heavy_atom_ang": -0.1, "binding_energy_eV": {"r²SCAN": 104.28, "HSE06": 104.32, "PBEsol": 104.31}, "shifts": [{"from": "the substrate's own line", "eV": {"r²SCAN": 0.33, "HSE06": 0.31, "PBEsol": 0.23}, "initial-state_part_in_r²SCAN_eV": -0.11, "final-state_part_in_r²SCAN_eV": 0.44}], "in_r²SCAN": {"bader_charge_without_and_with_the_hole_e": [1.4, 0.26], "correction_for_the_hole's_images_already_included_eV": 2.39}}, {"line": "Ge 3d5/2", "atom": "Ge5", "which_is": "surface Ge bonded to H, Si and Ge, and to In of the species", "atoms_like_it_with_itself": 2, "bond_lengths_ang": {"H": [1.55], "Si": [2.37], "Ge": [2.51], "species In": [2.73]}, "height_over_the_clean_face's_outermost_heavy_atom_ang": 0.2, "binding_energy_eV": {"r²SCAN": 33.63, "HSE06": 33.7, "PBEsol": 33.68}, "shifts": [{"from": "the substrate's own line", "eV": {"r²SCAN": 0.0, "HSE06": 0.01, "PBEsol": -0.01}, "initial-state_part_in_r²SCAN_eV": -0.1, "final-state_part_in_r²SCAN_eV": 0.1}], "in_r²SCAN": {"bader_charge_without_and_with_the_hole_e": [0.01, -0.33], "correction_for_the_hole's_images_already_included_eV": 2.41}}, {"line": "Si 2p3/2", "atom": "Si6", "which_is": "surface Si bonded to H and 2 Si, and to C of the species", "atoms_like_it_with_itself": 1, "bond_lengths_ang": {"H": [1.49], "Si": [2.33, 2.38], "species C": [1.9]}, "height_over_the_clean_face's_outermost_heavy_atom_ang": -0.1, "binding_energy_eV": {"r²SCAN": 104.27, "HSE06": 104.31, "PBEsol": 104.3}, "shifts": [{"from": "the substrate's own line", "eV": {"r²SCAN": 0.32, "HSE06": 0.31, "PBEsol": 0.22}, "initial-state_part_in_r²SCAN_eV": -0.17, "final-state_part_in_r²SCAN_eV": 0.49}], "in_r²SCAN": {"bader_charge_without_and_with_the_hole_e": [1.28, 0.01], "correction_for_the_hole's_images_already_included_eV": 2.39}}], "agreement_of_the_functionals": {"shifts_whose_sign_they_agree_on": 5, "shifts_whose_sign_they_disagree_on": 0, "other_shifts_within_0.1_eV_of_zero_in_one_or_more": 1, "their_mean_span": "0.10 eV, or 19% of the shifts' mean size"}, "clean_face's_top_atoms'_binding_energies_in_r²SCAN_eV": ["Ge bonded to H, 2 Ge and Si, 0.0 Å deep: 33.85", "Si bonded to H and 3 Ge, 0.0 Å deep: 104.17", "Ge bonded to H, 2 Si and Ge, 0.0 Å deep: 33.84", "Ge bonded to H and 3 Si, 0.0 Å deep: 33.86", "Si bonded to H, Si and 2 Ge, 0.1 Å deep: 104.14", "Si bonded to H, 2 Si and Ge, 0.1 Å deep: 104.13", "Ge bonded to Si and 3 Ge, 1.2 Å deep: 33.63", "Si bonded to Si and 3 Ge, 1.3 Å deep: 103.95"], "structure": {"about": "In Å, with z along the outward normal. The atoms with lines are numbered, and the rest of the species and the slab's nearest atoms follow.", "cell_ang": [[11.067, 0.0, 0.0], [0.0, 11.067, 0.0], [0.0, 0.0, 24.0]], "atoms": ["In1 0.00 0.00 0.00", "C2 -2.99 -0.10 0.24", "C3 -0.06 0.04 2.18", "Si4 3.15 -0.26 -1.58", "Ge5 0.03 2.39 -1.31", "Si6 -3.12 0.29 -1.61", "H -0.74 -0.73 2.54", "H -0.41 1.02 2.51", "H 0.94 -0.13 2.58", "H -4.03 -0.23 0.57", "H -2.47 -1.02 0.49", "H -2.59 0.73 0.84", "C 3.01 0.11 0.28", "H 2.46 1.02 0.53", "H 4.05 0.27 0.60", "H 2.63 -0.73 0.86", "H 4.19 -1.33 -1.59", "H -4.15 1.37 -1.62", "H -0.87 3.28 -0.41", "Si -4.13 -1.42 -2.83", "Si 1.48 -1.33 -2.87", "Ge 4.17 1.46 -2.82", "Si -1.43 1.37 -2.88", "Ge 1.42 4.01 -2.63", "Ge 0.02 -2.38 -1.33", "H -5.45 -2.90 -0.15", "H 5.46 2.99 -0.11", "H 0.91 -3.27 -0.42", "Ge 5.59 0.01 -4.20"]}, "run_times": ["the ground state of a slab in VASP, in PBEsol and then r²SCAN, with its answer to a field (93 atoms): 801 s on 16 vCPUs (AMD EPYC).", "the ground state of a slab in VASP, in PBEsol and then r²SCAN and then HSE06 (93 atoms): 1,181 s on 16 vCPUs (AMD EPYC).", "a core hole of a slab in VASP, in PBEsol and then r²SCAN, 6 runs (93 atoms): 338 to 531 s each on 16 vCPUs (AMD EPYC, Intel Xeon).", "a core hole of a slab in VASP, in PBEsol and then r²SCAN and then HSE06, 6 runs (93 atoms): 807 to 2,005 s each on 16 vCPUs (AMD EPYC, Intel Xeon)."]}